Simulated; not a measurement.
{"formula": "La2NiScS5", "space_group": "Cmc2_1", "property": "electric field gradients and quadrupole couplings", "method": {"name": "r²SCAN", "program": "our DFT code", "known_error": "In our tests on 74 crystals, none a known magnet or with a U, 83 quadrupole couplings lay typically 10% from the measured ones, but small ones can be far off, and in four salts with nearly degenerate d orbitals Fe's Mössbauer splittings were mostly 1.6 to 3 times too large."}, "notes": ["The gradients are for atoms at rest. Vzz is the tensor's principal value of largest size. A coupling is the size of eQVzz/h, for the isotope's tabulated quadrupole moment Q (Stone, IAEA, INDC(NDS)-0833, 2021). A site's number counts its element's sites in the structure's order.", "The gradient at Ni is less sure than the known error says. In our repeats of gradients over 0.3 × 10²¹ V/m² that passed our other checks, our DFT code's and VASP's sizes differed by over a quarter at 17 of 48 sites of Ni and 12 of 44 of Ir, against 4% of all others.", "The gradients are those of the magnetic state, whose order, uneven filling of the orbitals or slight distortion can give a site a gradient or an asymmetry that the structure's symmetry forbids. Where it makes a site's atoms differ, the largest is given. An NQR line leaves out the hyperfine field of that order, which would split it.", "The remaining notes are on the crystal's structure and ground state.", "r²SCAN can give a metal moments that are too large, or that the real one lacks, and can choose the wrong order."], "caution": "The crystal's structure or ground state is in some doubt; see the notes after the results.", "structure": {"cell": {"a": 3.932, "b": 16.336, "c": 11.731}, "sites": [["La", "4a", 0, 0.1186, 0], ["La", "4a", 0, 0.1221, 0.3572], ["Ni", "4a", 0, 0.4401, 0.0981], ["Sc", "4a", 0, 0.1814, 0.6789], ["S", "4a", 0, 0.0248, 0.6794], ["S", "4a", 0, 0.3061, 0.3314], ["S", "4a", 0, 0.3068, 0.0295], ["S", "4a", 0, 0.341, 0.6781], ["S", "4a", 0, 0.4989, 0.9254]], "relaxed_in": "r²SCAN", "starting_structure": "a calculated one from the Alexandria database"}, "values": {"sites": {"La1": {"Vzz_1e21_V_per_m2": -3.57, "asymmetry": 0.71, "isotope": "139La", "quadrupole_coupling_size_MHz": 17.8, "highest_NQR_line_MHz": 3.61}, "La2": {"Vzz_1e21_V_per_m2": 4.45, "asymmetry": 0.43, "isotope": "139La", "quadrupole_coupling_size_MHz": 22.2, "highest_NQR_line_MHz": 4.66}, "Ni": {"Vzz_1e21_V_per_m2": 15.0, "asymmetry": 0.31, "isotope": "61Ni", "quadrupole_coupling_size_MHz": 58.9, "highest_NQR_line_MHz": 29.9}, "Sc": {"Vzz_1e21_V_per_m2": -2.54, "asymmetry": 0.74, "Vzz_axis": "along b (towards a neighbouring S)", "isotope": "45Sc", "quadrupole_coupling_size_MHz": 13.5, "highest_NQR_line_MHz": 2.72}, "S1": {"Vzz_1e21_V_per_m2": -2.22, "asymmetry": 0.1, "isotope": "33S", "quadrupole_coupling_size_MHz": 3.72, "highest_NQR_line_MHz": 1.86}, "S2": {"Vzz_1e21_V_per_m2": -3.01, "asymmetry": 0.36, "isotope": "33S", "quadrupole_coupling_size_MHz": 5.05, "highest_NQR_line_MHz": 2.58}, "S3": {"Vzz_1e21_V_per_m2": 2.5, "asymmetry": 0.71, "isotope": "33S", "quadrupole_coupling_size_MHz": 4.19, "highest_NQR_line_MHz": 2.27}, "S4": {"Vzz_1e21_V_per_m2": -1.97, "asymmetry": 0.64, "isotope": "33S", "quadrupole_coupling_size_MHz": 3.3, "highest_NQR_line_MHz": 1.76}, "S5": {"Vzz_1e21_V_per_m2": 2.51, "asymmetry": 0.6, "isotope": "33S", "quadrupole_coupling_size_MHz": 4.21, "highest_NQR_line_MHz": 2.23}}}, "ground_state": {"method": "r²SCAN", "program": "our DFT code", "energy_above_hull_meV_per_atom": 41, "magnetic_order": "antiferromagnetic"}, "notes_on_the_results": {"notes": ["At La1, La2, Ni, S1, S2, S3, S4 and S5, a coarser mesh of k-points may change the gradient by up to a quarter, or by 0.04 × 10²¹ V/m² where it is small.", "The remaining notes are on the crystal's structure and ground state.", "The ground state's bands, in r²SCAN, touch or overlap only slightly, and that functional can close a real gap."]}, "run_times": {"this_property": ["Our DFT code, r²SCAN single point with electric field gradients, 2 runs (36 atoms, spin-polarised): 1.8 min (72 k-points) and 3.6 min (144 k-points) on 16 vCPUs (AMD EPYC)."]}}